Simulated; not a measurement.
{"formula": "Mg4Co7Sb6", "space_group": "Im-3m", "property": "Mössbauer parameters", "of": {"nucleus": "121Sb"}, "method": {"name": "r²SCAN", "program": "dft", "known_error": "In our tests its isomer shifts missed 16 measured ones by 0.5 mm/s on average, and its quadrupole couplings missed 83 measured ones of various elements, three of them Sb's, by 10% in the median."}, "notes": ["The parameters are for atoms at rest. Velocities are for the γ ray of 37.13 keV. The coupling is eQVzz, for the ground level's tabulated quadrupole moment Q of −543 mb (Stone, IAEA, INDC(NDS)-0833, 2021).", "The hyperfine field rests on the calculated magnetic order, leaves out its orbital and dipolar parts, and isn't given as a value. At Sb in Pd₂MnSb it was 15% too large (Phys. Rev. C 13, OSTI 7362589).", "The isomer shift is against InSb, from the density at the nucleus by a straight line that is fitted to the measured shifts of 16 sites. In our tests that line put InSb itself at +0.47 mm/s, and not at zero. How well it ranks similar crystals hasn't been tested.", "Spin–orbit coupling is left out, which can move the gradients at and beside Sb. In our tests it moved some heavy elements' by next to nothing, and Bi's in Bi₂Se₃ by over half.", "The gradients are those of the magnetic state, whose order, uneven filling of the orbitals or slight distortion can give a site a gradient or an asymmetry that the structure's symmetry forbids.", "A range runs over a site's atoms, which the magnetic state makes differ.", "The remaining notes are on the crystal's structure and ground state.", "r²SCAN puts the magnetic metals Cr, Fe and Co too low in energy beside many of their compounds, so one that has been made can seem unstable, most of all where that element is among its competing phases.", "r²SCAN can give a metal moments that are too large, or that the real one lacks, and can choose the wrong order."], "caution": "The crystal's structure or ground state is in some doubt; see the notes after the results.", "structure": {"cell": {"a": 8.238}, "sites": [["Mg", "8c", 0.25, 0.25, 0.25], ["Co", "2a", 0, 0, 0], ["Co", "12d", 0.25, 0, 0.5], ["Sb", "12e", 0.3122, 0, 0]], "relaxed_in": "r²SCAN", "starting_structure": "a guess, made by putting other elements into a known structure and scaling its cell"}, "values": {"sites": {"Sb": {"isomer_shift_mm_per_s": {"from": 1.36, "to": 1.75}, "quadrupole_coupling_mm_per_s": {"from": -1.1, "to": -0.54}, "Vzz_1e21_V_per_m2": {"from": 1.23, "to": 2.52}, "asymmetry": {"from": 0.0, "to": 0.2}, "Vzz_axis": "along ⟨100⟩", "contact_hyperfine_field_T": null}}}, "ground_state": {"method": "r²SCAN", "program": "dft", "energy_above_hull_meV_per_atom": 190, "magnetic_order": "ferrimagnetic"}, "notes_on_the_results": {"notes": ["At Sb the calculation gives a contact hyperfine field of −9.5 to +12.1 T, counted as positive along the crystal's net spin moment.", "By Löwdin's projections, Sb's valence shell holds 1.69 s and 3.95 p electrons, of which the p orbital along the axis of Vzz holds 1.34 electrons, and the two across it 1.31 each on average. These counts move charge from anions to cations, so they compare only between sites with like neighbours, and to about 0.03 electron. In our tests an imbalance of under 0.2 electron followed the gradient poorly. In a few test crystals an s electron was worth about −19 mm/s of shift, and a p electron +1.", "The remaining notes are on the crystal's structure and ground state.", "A non-collinear magnetic order, of which none was calculated, is likely to be lower.", "In its magnetic order, a distortion strains the crystal by up to 0.2% and shifts atoms by up to 0.01 Å, which is averaged out in the structure that is given."]}, "run_times": {"this_property": ["r²SCAN single point with electric field gradients, 2 runs (17 atoms, spin-polarised): 63 s (7×7×7 k-mesh) and 2.1 min (9×9×9 k-mesh) on 16 vCPUs (Intel Xeon).", "r²SCAN single point (17 atoms, 8×8×8 k-mesh, spin-polarised): 1.7 min on 16 vCPUs (Intel Xeon).", "Together these used 77 vCPU-minutes."]}}